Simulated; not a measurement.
{"material": "amorphous Ga₀.₈Hf₀.₂O₁.₆ on GaN", "family": "amorphous insulators on GaN and silicon carbide", "design": {"channel": "GaN", "host": "Ga", "guest": "Hf", "share": 0.2, "nitrogen": 0}, "what": "one cell of amorphous Ga₀.₈Hf₀.₂O₁.₆", "formula": "Ga36Hf9O72", "method": "Quenched from the melt with the learned potential PET-MAD, which also gave the vibrations, and relaxed with its cell in r²SCAN (our DFT code). The gap with vibrations is from one snapshot, so its difference from the gap at rest is noisy. A gap is at Γ. It passes over one filled level for every 20 anions, and up to as many empty ones that are spread over fewer than ten atoms. The optical permittivity is from r²SCAN in VASP.", "check_against_measurements": {"summary": "Barriers for holes were compared with 18 photoemission values from three groups, mostly of simple oxides on GaN. A change of insulator within one group's values was 0.63 eV off, against 1.03 eV for predicting no change, but among the metal oxides alone it was hardly better than predicting no change. Barriers for electrons failed the same check (1.6 eV off, no better than no change), and oxynitrides, the interface's own dipole and the other properties are unchecked.", "properties": {"barrier for holes": {"bar": "missed, with an error in a change of 0.63 eV, where 0.5 was allowed and predicting no change gives 1.03", "least_change_taken_as_resolved": "0.65 eV"}}, "failed": {"barrier for electrons": "an error in a change of 1.63 eV, against a bar of 0.50 and 1.60 for predicting no change"}}, "known_limit": "Against 12 measured cases on GaN and SiC, ten of this method's conduction edges were within about 0.8 eV, as often high as low. MgO's was about 3 eV too low, and that of an oxide of Al and Ti 1.5 eV too high. So a change in the barrier for electrons between insulators was no better than predicting none.", "caveats": ["By our own rule, a cell is partly crystallised if its cations' strongest Bragg peak is over half a perfect crystal's. Glassy ones have 0.15 to 0.4 of it, and some lie between.", "The hybrid's gaps of these glasses can miss those of real films by about 2 eV either way. Silica's is 9.9 eV against a measured 8.9 (Afanas'ev and Stesmans, 2000), and MgO's barriers on GaN are 2.3 eV for holes and 0.1 for electrons, against a measured 1.2 and 2.8 (Supardan and colleagues, 2019)."], "quench_ps": 14.7, "partly_crystallised": false, "density_g_cm3": 5.714, "optical_permittivity_zz": 3.428, "gap_ev": {"r2scan": 3.115, "hse06": 4.252, "dielectric_dependent_pbe0": 5.409, "dielectric_dependent_pbe0_with_vibrations": 5.258}, "cations": {"Ga": {"anions_around": 4.5, "median_bond_angstrom": 1.887}, "Hf": {"anions_around": 5.778, "median_bond_angstrom": 2.077}}, "largest_force_left_ev_angstrom": 0.041, "structure_from_learned_potential": {"lattice_angstrom": [[11.543, 0.0, 0.0], [0.0, 11.543, 0.0], [0.0, 0.0, 11.543]], "sites_fractional": [["O", 0.5975, 0.3752, 0.3625], ["Ga", 0.3523, 0.8769, 0.2364], ["O", 0.003, 0.4961, 0.6297], ["O", 0.2897, 0.1588, 0.5866], ["Ga", 0.182, 0.7996, 0.9092], ["O", 0.1953, 0.5283, 0.2222], ["Hf", 0.1787, 0.0847, 0.2198], ["Hf", 0.1712, 0.0318, 0.631], ["Ga", 0.6486, 0.1981, 0.7377], ["O", 0.9158, 0.2116, 0.4801], ["O", 0.0109, 0.5593, 0.3789], ["Ga", 0.7247, 0.4697, 0.8252], ["O", 0.6286, 0.8268, 0.543], ["Ga", 0.0453, 0.4779, 0.2432], ["O", 0.4124, 0.2159, 0.4056], ["O", 0.843, 0.3993, 0.9024], ["Ga", 0.7905, 0.2736, 0.5545], ["Ga", 0.2099, 0.8693, 0.4274], ["O", 0.2367, 0.8829, 0.5903], ["Hf", 0.5424, 0.5106, 0.0572], ["O", 0.3822, 0.8754, 0.3968], ["O", 0.944, 0.2514, 0.0149], ["O", 0.8107, 0.9406, 0.5271], ["O", 0.0073, 0.3509, 0.3284], ["O", 0.2425, 0.5463, 0.6378], ["Ga", 0.2249, 0.7116, 0.6282], ["O", 0.3174, 0.7125, 0.2195], ["O", 0.7305, 0.8539, 0.9498], ["Ga", 0.4848, 0.7794, 0.4791], ["O", 0.6297, 0.6705, 0.1011], ["O", 0.6828, 0.023, 0.7512], ["Ga", 0.7282, 0.0337, 0.2395], ["O", 0.9971, 0.0323, 0.6546], ["O", 0.0419, 0.8874, 0.4408], ["O", 0.3592, 0.0481, 0.1959], ["O", 0.1961, 0.9193, 0.2733], ["O", 0.585, 0.5485, 0.518], ["Ga", 0.453, 0.1559, 0.2641], ["Ga", 0.2342, 0.2336, 0.4498], ["O", 0.4773, 0.8554, 0.1376], ["O", 0.6702, 0.1947, 0.9135], ["Hf", 0.7209, 0.021, 0.9303], ["Ga", 0.5284, 0.53, 0.3619], ["Ga", 0.1463, 0.4203, 0.6711], ["O", 0.821, 0.42, 0.5015], ["Ga", 0.6494, 0.7247, 0.9493], ["Ga", 0.6451, 0.3021, 0.2252], ["Hf", 0.933, 0.6453, 0.7057], ["O", 0.7719, 0.5653, 0.7117], ["O", 0.2231, 0.2274, 0.2918], ["O", 0.8503, 0.8279, 0.7385], ["O", 0.8602, 0.7697, 0.3416], ["Ga", 0.9141, 0.2217, 0.3108], ["O", 0.6173, 0.1411, 0.2776], ["O", 0.5078, 0.7824, 0.8844], ["Ga", 0.2269, 0.0585, 0.9385], ["Ga", 0.4034, 0.6627, 0.8428], ["O", 0.1836, 0.7081, 0.4351], ["O", 0.4824, 0.5129, 0.2095], ["O", 0.1158, 0.0655, 0.0482], ["O", 0.4381, 0.3732, 0.6003], ["Ga", 0.7367, 0.5487, 0.5543], ["Ga", 0.335, 0.2062, 0.7267], ["O", 0.2359, 0.0914, 0.7855], ["Ga", 0.7422, 0.8343, 0.4194], ["Ga", 0.4032, 0.5401, 0.5847], ["O", 0.8455, 0.6695, 0.5417], ["O", 0.8134, 0.2352, 0.7096], ["O", 0.5025, 0.2562, 0.1403], ["O", 0.807, 0.2858, 0.2117], ["Hf", 0.9279, 0.2568, 0.8375], ["O", 0.3911, 0.7064, 0.5823], ["Hf", 0.9855, 0.7179, 0.4456], ["O", 0.375, 0.5282, 0.4204], ["Ga", 0.994, 0.4235, 0.4787], ["Ga", 0.4723, 0.3959, 0.7641], ["O", 0.539, 0.0279, 0.9766], ["O", 0.0695, 0.3175, 0.7765], ["O", 0.8433, 0.0654, 0.3399], ["O", 0.2949, 0.9131, 0.9682], ["O", 0.8991, 0.0651, 0.8847], ["Ga", 0.453, 0.8948, 0.9858], ["O", 0.4552, 0.3826, 0.9424], ["Ga", 0.7267, 0.9013, 0.6567], ["Ga", 0.5892, 0.7707, 0.2144], ["O", 0.9863, 0.6103, 0.8616], ["Ga", 0.843, 0.3727, 0.0712], ["O", 0.4818, 0.1993, 0.7847], ["Ga", 0.2693, 0.6125, 0.0983], ["O", 0.6659, 0.8938, 0.2858], ["O", 0.6403, 0.2172, 0.5667], ["O", 0.129, 0.0884, 0.465], ["O", 0.4593, 0.5536, 0.746], ["Ga", 0.2856, 0.355, 0.9389], ["O", 0.0088, 0.1273, 0.22], ["O", 0.6406, 0.5717, 0.9117], ["Ga", 0.5234, 0.2963, 0.4866], ["O", 0.1433, 0.3486, 0.5232], ["O", 0.0588, 0.7298, 0.6225], ["O", 0.6804, 0.4044, 0.0911], ["O", 0.0938, 0.9097, 0.8426], ["Hf", 0.9495, 0.0307, 0.4747], ["O", 0.6288, 0.3662, 0.7571], ["O", 0.9637, 0.4887, 0.1038], ["Ga", 0.9526, 0.1028, 0.0692], ["O", 0.5563, 0.6989, 0.3523], ["O", 0.3943, 0.6065, 0.9962], ["Ga", 0.9522, 0.9435, 0.7844], ["O", 0.195, 0.4665, 0.9972], ["O", 0.1465, 0.6909, 0.0226], ["O", 0.3172, 0.1968, 0.9744], ["Ga", 0.2694, 0.6138, 0.34], ["O", 0.799, 0.0457, 0.0935], ["Hf", 0.5042, 0.2038, 0.9747], ["Ga", 0.0575, 0.5526, 0.9846], ["O", 0.2662, 0.7281, 0.7945], ["O", 0.2962, 0.3544, 0.7769]]}, "structure_after_r2scan": {"lattice_angstrom": [[11.342, 0.062, 0.018], [0.062, 11.592, -0.115], [0.018, -0.115, 11.646]], "sites_fractional": [["O", 0.5969, 0.3757, 0.3613], ["Ga", 0.3521, 0.8753, 0.2348], ["O", 0.0068, 0.4959, 0.6328], ["O", 0.293, 0.1618, 0.5875], ["Ga", 0.1789, 0.7964, 0.9135], ["O", 0.1949, 0.5277, 0.2201], ["Hf", 0.1768, 0.0823, 0.2251], ["Hf", 0.1757, 0.0339, 0.6204], ["Ga", 0.6496, 0.1969, 0.7377], ["O", 0.9203, 0.2121, 0.4816], ["O", 0.0116, 0.5572, 0.3821], ["Ga", 0.7269, 0.4687, 0.8252], ["O", 0.6258, 0.8302, 0.5436], ["Ga", 0.0441, 0.476, 0.245], ["O", 0.4142, 0.2167, 0.4072], ["O", 0.8465, 0.4001, 0.904], ["Ga", 0.7942, 0.2753, 0.5592], ["Ga", 0.2084, 0.8665, 0.4235], ["O", 0.2368, 0.8819, 0.5861], ["Hf", 0.5426, 0.5126, 0.0554], ["O", 0.3815, 0.8736, 0.3945], ["O", 0.9436, 0.2504, 0.0174], ["O", 0.8109, 0.9401, 0.5254], ["O", 0.0096, 0.3505, 0.3296], ["O", 0.2455, 0.5468, 0.6374], ["Ga", 0.2268, 0.7116, 0.6295], ["O", 0.3191, 0.7105, 0.2192], ["O", 0.7312, 0.8554, 0.9472], ["Ga", 0.4828, 0.7802, 0.4791], ["O", 0.636, 0.6703, 0.1015], ["O", 0.6828, 0.0243, 0.7503], ["Ga", 0.7245, 0.0348, 0.2382], ["O", 0.0005, 0.0306, 0.651], ["O", 0.0386, 0.8858, 0.4379], ["O", 0.3582, 0.045, 0.1956], ["O", 0.1933, 0.9151, 0.2706], ["O", 0.5855, 0.5521, 0.5171], ["Ga", 0.4434, 0.1628, 0.2597], ["Ga", 0.2422, 0.2347, 0.4484], ["O", 0.4793, 0.853, 0.1365], ["O", 0.6701, 0.1947, 0.9138], ["Hf", 0.7212, 0.0215, 0.9291], ["Ga", 0.5317, 0.5314, 0.3611], ["Ga", 0.152, 0.4191, 0.6719], ["O", 0.8232, 0.4196, 0.5052], ["Ga", 0.6535, 0.7246, 0.952], ["Ga", 0.6404, 0.3027, 0.2217], ["Hf", 0.9345, 0.6455, 0.7083], ["O", 0.7718, 0.5649, 0.7143], ["O", 0.2297, 0.2265, 0.29], ["O", 0.8525, 0.8309, 0.7365], ["O", 0.8545, 0.7596, 0.3453], ["Ga", 0.9106, 0.225, 0.3149], ["O", 0.6114, 0.144, 0.2692], ["O", 0.509, 0.7808, 0.8876], ["Ga", 0.2171, 0.0501, 0.9329], ["Ga", 0.4044, 0.6624, 0.844], ["O", 0.1827, 0.7071, 0.4321], ["O", 0.4882, 0.5172, 0.2091], ["O", 0.116, 0.0674, 0.053], ["O", 0.4422, 0.3775, 0.5981], ["Ga", 0.7379, 0.5495, 0.558], ["Ga", 0.3317, 0.201, 0.7323], ["O", 0.2334, 0.0833, 0.781], ["Ga", 0.7371, 0.8356, 0.4182], ["Ga", 0.4085, 0.5417, 0.5838], ["O", 0.8463, 0.669, 0.5474], ["O", 0.8169, 0.2345, 0.7112], ["O", 0.4916, 0.2608, 0.1385], ["O", 0.806, 0.2902, 0.2145], ["Hf", 0.9302, 0.2555, 0.8399], ["O", 0.3928, 0.7071, 0.5834], ["Hf", 0.9847, 0.7166, 0.4481], ["O", 0.3767, 0.5297, 0.4195], ["Ga", 0.9985, 0.4239, 0.4803], ["Ga", 0.4706, 0.3964, 0.7619], ["O", 0.5369, 0.0292, 0.9769], ["O", 0.0723, 0.3146, 0.7758], ["O", 0.8363, 0.0694, 0.3427], ["O", 0.2931, 0.9102, 0.9702], ["O", 0.8991, 0.0681, 0.881], ["Ga", 0.4535, 0.8955, 0.9879], ["O", 0.4528, 0.3829, 0.9412], ["Ga", 0.7272, 0.902, 0.6549], ["Ga", 0.5914, 0.769, 0.2154], ["O", 0.9838, 0.6145, 0.8647], ["Ga", 0.8423, 0.372, 0.0726], ["O", 0.4827, 0.198, 0.7836], ["Ga", 0.2667, 0.6127, 0.0983], ["O", 0.6658, 0.8954, 0.285], ["O", 0.6431, 0.2172, 0.5664], ["O", 0.1345, 0.0849, 0.4548], ["O", 0.4625, 0.5539, 0.7463], ["Ga", 0.2816, 0.3539, 0.9362], ["O", 0.0052, 0.1276, 0.2246], ["O", 0.6432, 0.5713, 0.9142], ["Ga", 0.5271, 0.2975, 0.4859], ["O", 0.1474, 0.3475, 0.5236], ["O", 0.0599, 0.7304, 0.6241], ["O", 0.6771, 0.3988, 0.0874], ["O", 0.0903, 0.913, 0.8585], ["Hf", 0.9476, 0.0312, 0.4719], ["O", 0.63, 0.3646, 0.7582], ["O", 0.9602, 0.4896, 0.1074], ["Ga", 0.952, 0.1048, 0.0736], ["O", 0.561, 0.7006, 0.3532], ["O", 0.3929, 0.6074, 0.9957], ["Ga", 0.9556, 0.9462, 0.7816], ["O", 0.1903, 0.4669, 0.9945], ["O", 0.142, 0.6914, 0.0259], ["O", 0.3122, 0.1948, 0.9634], ["Ga", 0.271, 0.6124, 0.3369], ["O", 0.7978, 0.0465, 0.0931], ["Hf", 0.5011, 0.2051, 0.9737], ["Ga", 0.0508, 0.5541, 0.9871], ["O", 0.2643, 0.7278, 0.7962], ["O", 0.2966, 0.3543, 0.7744]]}, "run_times": ["r²SCAN and HSE06 on the channel's crystal in our DFT code (4 atoms): 11 s on 16 vCPUs (Intel Xeon).", "melt, quench and vibrations of the glass with PET-MAD, 6 runs (117 atoms): 2,492 to 3,789 s each on 4 vCPUs (AMD EPYC).", "r²SCAN relaxation of the glass in our DFT code, 6 runs (117 atoms): 137 to 521 s each on 16 vCPUs (AMD EPYC, Intel Xeon).", "levels of the glass in our DFT code, once with HSE06 and twice with dielectric-dependent PBE0, 6 runs (117 atoms): 489 to 868 s each on 16 vCPUs (AMD EPYC).", "melt and quench of the insulator on the channel with PET-MAD, 10 runs (294 atoms): 1,114 to 2,622 s each on 16 vCPUs (AMD EPYC).", "r²SCAN relaxation of the stack in our DFT code, 10 runs (384 atoms): 369 to 1,720 s each on 16 vCPUs (AMD EPYC, Intel Xeon)."]}